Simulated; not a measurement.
{"step": "NiCl2* + Si* → NiCl* + SiCl*", "face": "δ-Ni₂Si(100)", "about": "Part of a network of reactions for the thermal atomic layer deposition of Ni2Si on itself. The slab was cut from the crystal at rev-vdW-DF2's lattice (a = 5.016, b = 3.715, c = 7.040 Å), and is 6.9 Å thick, with its lowest 44% of atoms held and Ni outermost. In rev-vdW-DF2 it had the lowest surface energy, by only 1 to 3%, of 57 endings of 9 low-index faces that aren't polar, each in its smallest cell, at chemical potentials midway between those of the film's equilibria with its two neighbouring solids. In rev-vdW-DF2's tests of this slab with Cl, CO and an adatom, a finer k-mesh than the energies' moved an energy of adsorption by up to 0.007 eV (0.5%), a wider cell (where the site was the same) by 0.009 eV (0.7%), and more held layers by 0.07 eV (5.0%), where the percentages are of those energies' mean size. The film is taken to be this form of the crystal, though it may grow in another, or be amorphous.", "method": "Plane-wave PAW DFT in our DFT code. rev-vdW-DF2 made the structures and vibrations, from starts that learned potentials proposed, and r²SCAN+rVV10, optB88-vdW and RPBE are single points on those structures. optB88-vdW is close kin to rev-vdW-DF2, so their agreement shows little, and RPBE has no dispersion, so it binds large fragments too weakly. A star marks what is adsorbed. Each fragment is alone in its cell on a clean face, where a film that grows is crowded and rough. Energies are electronic, with no zero-point energy unless they say so. The slab is Ni48Si24, with its lowest 32 atoms held, in a cell of 1.05 nm² by 22.5 Å, with a dipole correction. Its k-mesh is 2×2 shifted for structures and 3×3 for energies, which are extrapolated from a Gaussian smearing of 0.2 eV. Each energy had a search for lower electronic states. rev-vdW-DF2's also tested for a magnet, and the other methods have spin only where it found one. Wavenumbers are with the slab held still, so by the reduced mass the stretch of a bond to one of its atoms is too low, by up to about half where that atom is much the lighter. Reactants and products are each at their lowest found, and apart, from runs that aren't among those timed here. For a metal complex that any cycle doses, a whole silane, H2, O2, O3 and N2O, that is only among the forms in which it lands from the gas. Atoms count as bonded within 1.22 times the sum of their covalent radii plus 0.1 Å, and hollows of different stacking aren't told apart.", "search": "The learned potential PET-MAD began 18 scans and 40 guesses with the bonds half made, and refined the lowest, which it also tried at 24 other places. Another learned potential climbed from 32 copies of the lowest tops. DFT tried 2 of the lowest paths, and a lower one may exist. Moves between sites and conformers are taken to be faster than the step. One calculator jumped between all these structures, which is the likely cause of any warning on its trajectory's energy.", "known_errors": ["Against 15 barriers of small molecules on Ru, Rh, Ir and NiAl, derived from measurements (three are those of functionals that match molecular beams, one of them RPBE), the mean absolute error was 0.41 eV (46% of the mean size) in rev-vdW-DF2, 0.50 (55%) in r²SCAN+rVV10, 0.35 (39%) in optB88-vdW and 0.16 (18%) in RPBE. On average rev-vdW-DF2 put the 7 from the gas 0.56 eV (77%) too low, the 5 splittings on the surface 0.29 eV (31%) too low and the 3 recombinations 0.28 eV (22%) too high. In rev-vdW-DF2, 29 differences between them of over 0.2 eV (0.87 on average) were 58% off, and 86% had the right sign. So rev-vdW-DF2 missed our pass mark (0.2 eV and 25%, with differences under 50% off and 85% right in sign). RPBE met it. Trends between faces are barely tested. No measured case had a halogen, a precursor or a large ligand, or was on Mo or a silicide.", "In all 26 whole reactions that were checked against tabulated enthalpies (of metal halides, carbonyls and RuO₄), all four methods put the way from the gaseous precursor to the film too far uphill, by a mean 1.6 to 1.9 eV a molecule (47% to 57% of the mean size). Their spread doesn't show this error, and how it's shared among the steps is unknown.", "A random 162 steps were searched again on PET-MAD alone, about three times as hard and from another seed. In rev-vdW-DF2 its top was over 0.1 eV lower (about 14% of a typical barrier) in 24, and that much higher in 11. Only 10 of the lower ones were converged saddles that lead to the products, and those were at most 0.5 eV lower.", "As a test of the program alone, VASP made r²SCAN+rVV10 single points on the same structures for 1099 steps of smaller fragments without spin. Its barriers differed from our DFT code's by a mean 0.004 eV (0.6% of their mean size), and by at most 0.03."], "outcome": "The top is a saddle that was converged on DFT's forces, with a negative curvature along its mode. DFT relaxations from its two sides gave the structures before and after it. Those could stop at 0.05 eV/Å, so either may be a shelf and no true minimum. It's the highest point of a path of several stages, not all of which DFT followed.", "top_above_the_reactants_eV": {"rev-vdW-DF2": 0.25, "r²SCAN+rVV10": 0.23, "optB88-vdW": 0.25, "RPBE": 0.32, "range": "0.09 eV, 34% of their mean size (0.02 eV without RPBE)"}, "reaction_energy_eV": {"rev-vdW-DF2": 0.03, "r²SCAN+rVV10": 0.01, "optB88-vdW": 0.05, "RPBE": -0.15, "range": "0.20 eV, of values near zero (0.04 eV without RPBE)", "signs": "differ, but only by RPBE's"}, "rates": {"about": "By transition-state theory, at kT/h over the highest in free energy of the top and the two sides, with no tunnelling, diffusion or count of equivalent paths. Where two fragments meet, a constant is per site, and is to be multiplied by both coverages. The adsorbate's atoms vibrate harmonically on a rigid slab, with imaginary modes and those under 50 cm⁻¹ raised to that, which understates the entropy of what is loosely bound.", "°C": [200, 300, 400], "forward": {"rev-vdW-DF2_zero_point_change_to_the_top_eV": -0.01, "rev-vdW-DF2_prefactor_over_the_top_at_300_°C_per_s": "4.1e+12", "log10_rate_constant_per_s": {"rev-vdW-DF2": [10.1, 10.5, 10.8], "r²SCAN+rVV10": [10.2, 10.6, 10.9], "optB88-vdW": [10.0, 10.5, 10.8], "RPBE": [9.3, 9.9, 10.3], "range": [0.9, 0.7, 0.6], "range_without_RPBE": [0.2, 0.1, 0.1]}}, "backward": {"rev-vdW-DF2_zero_point_change_to_the_top_eV": -0.01, "rev-vdW-DF2_prefactor_over_the_top_at_300_°C_per_s": "1.5e+12", "log10_rate_constant_per_s": {"rev-vdW-DF2": [10.0, 10.4, 10.7], "r²SCAN+rVV10": [10.0, 10.4, 10.7], "optB88-vdW": [10.1, 10.5, 10.8], "RPBE": [7.4, 8.2, 8.8], "range": [2.7, 2.3, 2.0], "range_without_RPBE": [0.1, 0.1, 0.1]}}}, "in_rev-vdW-DF2": {"apart": {"NiCl2*": "Ni to 2 Ni and 2 Si; Cl to 1 Ni; Cl to 2 Ni", "Si*": "Si to 4 Ni and 1 Si", "NiCl*": "Ni to 2 Ni and 2 Si; Cl to 2 Ni", "SiCl*": "Si to 4 Ni and 1 Si"}, "along_the_path": {"before": {"eV_against_the_top_on_the_structures_mesh": -0.01, "parting_Ni1–Cl3_Å": 2.36, "forming_Cl3–Si4_Å": 3.32, "bonded": "Ni to 4 Ni and 2 Si; Cl to 1 Ni (×2); Si to 4 Ni and 1 Si"}, "top": {"eV_against_the_top_on_the_structures_mesh": 0.0, "parting_Ni1–Cl3_Å": 2.33, "forming_Cl3–Si4_Å": 2.99, "bonded": "Ni to 3 Ni and 2 Si; Cl to 1 Ni (×2); Si to 4 Ni and 1 Si"}, "after": {"eV_against_the_top_on_the_structures_mesh": -0.41, "parting_Ni1–Cl3_Å": 2.46, "forming_Cl3–Si4_Å": 2.19, "bonded": "Ni to 4 Ni and 2 Si; Cl to 2 Ni; Si to 4 Ni and 1 Si"}}, "at_the_top": {"bonds_to_the_slab_Å": {"Ni1–Si(s)": [2.28, 2.32], "Ni1–Ni(s)": [2.54, 2.66, 2.71], "Cl2–Ni(s)": [2.25], "Cl3–Ni(s)": [2.36], "Si4–Ni(s)": [2.28, 2.34, 2.48, 2.51], "Si4–Si(s)": [2.41]}, "own_bonds_Å": {"Ni1–Cl2": 2.29, "Ni1–Cl3": 2.33}, "bader_charge_e": -0.48, "bader_charges_e": {"Ni1": 0.18, "Cl2": -0.48, "Cl3": -0.5, "Si4": 0.31}, "work_function_eV": {"clean": 4.95, "with_it": 5.47}, "d_band_centre_of_the_bonded_atoms_when_clean_eV": -1.55, "largest_move_of_a_slab_atom_Å": 0.71, "wavenumbers_cm-1": "28i 46 82 129 140 150 171 204 236 249 262 301", "structure_Å": "Ni1 0.00 0.00 0.62; Cl2 0.34 1.79 2.00; Cl3 0.36 -1.82 2.03; Si4 -2.40 -2.45 1.07; Ni(s) -0.60 -0.74 -1.87; Ni(s) 1.07 1.11 -1.40; Si(s) -1.19 1.44 -0.70; Si(s) 1.57 -1.10 -0.69; Ni(s) -0.19 -2.60 -0.12; Ni(s) 0.41 3.02 0.11; Si(s) -2.20 -2.42 -1.33; Ni(s) -2.60 -0.41 -0.32; Ni(s) -1.89 -4.49 0.04; Ni(s) -4.40 -2.14 0.03"}}, "notes_on_the_results": {"doubts": ["Si* moves an atom of the slab by 0.76 Å, so it doesn't simply lie on the face as that was cut."]}, "run_times": ["a search for a fragment's poses with the learned potential PET-MAD (75 atoms): 474 s on 16 vCPUs (AMD EPYC).", "a search for a step's saddles with the learned potential PET-MAD (76 atoms): 1,593 s on 16 vCPUs (Intel Xeon).", "rev-vdW-DF2 search for a saddle and its ends in our DFT code, with the learned potential PET-MAD choosing the steps, 2 runs (76 atoms): 277 to 645 s each on 16 vCPUs (AMD EPYC).", "rev-vdW-DF2 relaxation of a slab in our DFT code (72 atoms): 23 s on 16 vCPUs (AMD EPYC).", "rev-vdW-DF2 single point on a slab in our DFT code, with a search for lower electronic states, 3 runs (72 to 76 atoms): 21 to 225 s each on 16 vCPUs (AMD EPYC).", "r²SCAN+rVV10 single point on a slab in our DFT code, with a search for lower electronic states, 2 runs (72 to 76 atoms): 89 to 107 s each on 16 vCPUs (AMD EPYC).", "optB88-vdW single point on a slab in our DFT code, with a search for lower electronic states, 2 runs (72 to 76 atoms): 32 to 53 s each on 16 vCPUs (AMD EPYC, Intel Xeon).", "RPBE single point on a slab in our DFT code, with a search for lower electronic states, 2 runs (72 to 76 atoms): 26 to 46 s each on 16 vCPUs (AMD EPYC, Intel Xeon).", "searches for saddles and their ends with a learned potential, and not DFT (76 atoms): 28 s on one shared H100.", "rev-vdW-DF2 force constants of an adsorbate by finite differences in our DFT code (76 atoms): 316 s on 16 vCPUs (AMD EPYC)."]}